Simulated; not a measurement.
{"material": "amorphous SnO₂ on monolayer MoS₂", "family": "amorphous insulators on monolayer channels", "design": {"channel": "MoS2", "host": "Sn", "guest": "Sn", "share": 0.3, "nitrogen": 0}, "what": "one periodic stack of amorphous SnO₂ and monolayer MoS₂, with two interfaces", "formula": "Mo12Sn40H8O84S24", "method": "A stack is periodic, with one perfect trigonal prismatic sheet of 12 formula units between the two faces of a film of the insulator. The film was melted and quenched alone by the learned potential PET-MAD, with every mass set to 25 u, and four hydrogens on each face, which extra anions balance (two H₂O in an oxide). Restraints kept it within 21 Å, the anions apart, and each hydrogen on an anion near its face. That potential, with D3's dispersion, laid the sheet on the film and set the stack's height. Then r²SCAN+rVV10 relaxed its atoms for up to about eight steps at Γ, and r²SCAN at one other k-point lined up the sheet and the film's middle by the potentials at their atoms. The insulator's edges are medians over 6 cells of the glass alone, which PET-MAD quenched and r²SCAN relaxed. They are from PBE0 with 1/ε∞ of exact exchange, in one snapshot of PET-MAD's zero-point and 300 K vibrations. The sheet is cut from the 2H crystal, as r²SCAN+rVV10 relaxes that. Its edges are the free sheet's in HSE06, each moved as spin–orbit coupling moves r²SCAN's. The code is our DFT code, but for the crystal, the spin–orbit shifts and the glass's ε∞, which are VASP's.", "check_against_measurements": {"summary": "This method failed its check, against 20 barriers for holes by photoemission on MoS₂ and WS₂ of one or more layers. A change of insulator was 1.31 eV off (root mean square), where 0.5 was allowed and predicting no change gives 1.28. The values were 1.0 eV off, and the worst, one each of TiO₂ and ZnO, 2.5 eV. Three changes of channel on silica were 0.95 eV off, against 0.57. Six conduction edges by internal photoemission were from 0.4 eV too low to 1.4 eV too high. These figures are from before hydrogen was tethered to the anions in the melt. The channel's gap, which the barrier for electrons subtracts, is unchecked, as are the density, the permittivity and the bonds.", "properties": {}}, "caveats": ["The barriers rest on the dipoles of the film's faces, which the potential and the assumed amount of hydrogen set, and the standard errors leave that out. The potential feels no long-range field, and nothing keeps a film unpolarised. So a stack's barriers are for the film's middle, between faces whose own can differ by 2 eV. An insulator that is grown on a sheet may meet it quite differently, and its screening of the sheet's gap isn't included.", "A stack has a gap if r²SCAN gives it over 0.3 eV at its one k-point. The others are averaged in, and the mean is unsound if they are the majority.", "By our own rule, a cell is partly crystallised if its cations' strongest Bragg peak is over half a perfect crystal's. Glassy ones have 0.15 to 0.4 of it, and some lie between.", "The hybrid's gaps of these glasses can miss those of real films by about 2 eV either way. Silica's is 9.9 eV against a measured 8.9 (Afanas'ev and Stesmans, 2000).", "The quick quench leaves defects in some films, such as molecules of water, or silicon with under four anions."], "this_stack": {"electron_barrier_ev": -1.612, "hole_barrier_ev": 2.412, "r2scan_gap_at_one_k_point_ev": 0.759}, "mean_of_all_stacks": {"electron_barrier_ev": -1.781, "hole_barrier_ev": 2.582, "percent_with_a_gap": 81.25}, "partly_crystallised": false, "strongest_bragg_peak_of_the_cations": 0.235, "closest_pair_across_without_hydrogen": {"atoms": "S–O", "angstrom": 2.68}, "hydrogens_on_no_anion": 0, "oxygens_with_two_or_more_hydrogens": 1, "quench_ps": 15.3, "structure_from_learned_potential": {"lattice_angstrom": [[11.0, 0.0, 0.0], [-5.5, 9.526, 0.0], [0.0, 0.0, 26.177]], "sites_fractional": [["Mo", 0.1814, 0.657, 0.0549], ["S", 0.8471, 0.3207, 0.9957], ["S", 0.85, 0.3265, 0.1143], ["Mo", 0.3484, 0.9889, 0.0572], ["S", 0.0159, 0.6588, 0.9946], ["S", 0.0131, 0.6569, 0.113], ["Mo", 0.1818, 0.1579, 0.0566], ["S", 0.8483, 0.825, 0.9957], ["S", 0.8487, 0.8235, 0.1146], ["Mo", 0.348, 0.4896, 0.0561], ["S", 0.016, 0.1566, 0.9964], ["S", 0.0144, 0.1579, 0.1154], ["Mo", 0.5155, 0.8231, 0.0557], ["S", 0.1819, 0.4896, 0.996], ["S", 0.1798, 0.4904, 0.1144], ["Mo", 0.5152, 0.323, 0.0565], ["S", 0.1844, 0.9934, 0.9972], ["S", 0.1797, 0.989, 0.1157], ["Mo", 0.6824, 0.6569, 0.055], ["S", 0.3483, 0.3231, 0.9972], ["S", 0.3492, 0.3249, 0.1162], ["Mo", 0.8491, 0.9907, 0.0558], ["S", 0.5141, 0.656, 0.9961], ["S", 0.5166, 0.6569, 0.1149], ["Mo", 0.6828, 0.1557, 0.0567], ["S", 0.3495, 0.8251, 0.9965], ["S", 0.3482, 0.8211, 0.1153], ["Mo", 0.8485, 0.4903, 0.0537], ["S", 0.5153, 0.1537, 0.9989], ["S", 0.5161, 0.1571, 0.1165], ["Mo", 0.0145, 0.8241, 0.0548], ["S", 0.6789, 0.4882, 0.9955], ["S", 0.6857, 0.4919, 0.1138], ["Mo", 0.0146, 0.3227, 0.0552], ["S", 0.6825, 0.9904, 0.9968], ["S", 0.6825, 0.9889, 0.1157], ["Sn", 0.6032, 0.4522, 0.5745], ["O", 0.1112, 0.489, 0.3931], ["O", 0.6345, 0.5961, 0.3017], ["O", 0.5488, 0.0525, 0.3464], ["O", 0.1315, 0.7822, 0.5321], ["O", 0.9301, 0.2766, 0.4535], ["O", 0.0003, 0.4042, 0.7795], ["Sn", 0.3099, 0.2995, 0.3603], ["Sn", 0.9099, 0.5011, 0.6126], ["O", 0.2256, 0.22, 0.7194], ["Sn", 0.5213, 0.1553, 0.6291], ["Sn", 0.5333, 0.9049, 0.8251], ["Sn", 0.5925, 0.7568, 0.4996], ["O", 0.8131, 0.9271, 0.6591], ["O", 0.2268, 0.589, 0.4814], ["O", 0.39, 0.1972, 0.8011], ["O", 0.6388, 0.0729, 0.6426], ["O", 0.9481, 0.6021, 0.4486], ["O", 0.4336, 0.2273, 0.3821], ["Sn", 0.5083, 0.2073, 0.316], ["Sn", 0.2415, 0.6783, 0.5493], ["O", 0.1775, 0.716, 0.6197], ["O", 0.89, 0.5595, 0.327], ["O", 0.7667, 0.9892, 0.2772], ["Sn", 0.3494, 0.1098, 0.873], ["O", 0.9241, 0.842, 0.8578], ["O", 0.5046, 0.0667, 0.8401], ["O", 0.5142, 0.4443, 0.7495], ["Sn", 0.9352, 0.7407, 0.5051], ["O", 0.1615, 0.6524, 0.729], ["O", 0.8598, 0.2261, 0.2345], ["O", 0.2879, 0.4557, 0.8075], ["Sn", 0.0212, 0.4741, 0.4677], ["O", 0.3907, 0.7186, 0.7939], ["O", 0.8408, 0.1118, 0.7208], ["O", 0.6609, 0.8319, 0.3602], ["O", 0.1037, 0.9254, 0.6684], ["O", 0.1686, 0.838, 0.3483], ["Sn", 0.485, 0.6011, 0.7696], ["Sn", 0.8951, 0.397, 0.2876], ["O", 0.9351, 0.8849, 0.744], ["O", 0.749, 0.991, 0.8229], ["O", 0.0226, 0.4805, 0.5491], ["Sn", 0.9884, 0.7128, 0.3792], ["O", 0.1173, 0.2169, 0.3387], ["O", 0.9946, 0.9043, 0.5613], ["Sn", 0.8806, 0.9932, 0.5889], ["Sn", 0.0742, 0.3201, 0.5872], ["Sn", 0.1871, 0.5702, 0.7962], ["O", 0.8245, 0.5845, 0.559], ["O", 0.3626, 0.0087, 0.5897], ["O", 0.3808, 0.7829, 0.3999], ["O", 0.869, 0.2908, 0.8607], ["Sn", 0.0068, 0.0687, 0.704], ["O", 0.7018, 0.926, 0.4604], ["O", 0.2549, 0.3534, 0.428], ["O", 0.2844, 0.5476, 0.6007], ["Sn", 0.3703, 0.4071, 0.4945], ["O", 0.4511, 0.7769, 0.5469], ["O", 0.735, 0.2807, 0.7754], ["O", 0.8787, 0.8031, 0.3554], ["O", 0.7276, 0.4646, 0.8641], ["O", 0.0028, 0.8609, 0.4401], ["O", 0.5438, 0.9872, 0.7512], ["O", 0.0955, 0.4582, 0.2889], ["O", 0.1755, 0.8794, 0.7745], ["O", 0.1569, 0.7081, 0.2099], ["O", 0.4961, 0.2652, 0.9128], ["Sn", 0.2382, 0.6039, 0.6695], ["O", 0.3679, 0.0207, 0.2823], ["O", 0.0327, 0.4242, 0.6451], ["O", 0.5674, 0.5475, 0.6397], ["O", 0.6967, 0.8206, 0.5694], ["O", 0.4669, 0.5941, 0.4513], ["O", 0.3868, 0.2908, 0.2881], ["O", 0.512, 0.8276, 0.8945], ["O", 0.2085, 0.1737, 0.8678], ["O", 0.5812, 0.4814, 0.2095], ["Sn", 0.7623, 0.8097, 0.2967], ["O", 0.6987, 0.3482, 0.6069], ["O", 0.3894, 0.7581, 0.2874], ["Sn", 0.1601, 0.8979, 0.5994], ["Sn", 0.5284, 0.1594, 0.7673], ["Sn", 0.2348, 0.6112, 0.2482], ["O", 0.6221, 0.666, 0.829], ["Sn", 0.796, 0.8318, 0.8024], ["Sn", 0.7589, 0.5551, 0.2497], ["Sn", 0.3234, 0.5848, 0.4016], ["O", 0.5084, 0.3474, 0.51], ["O", 0.751, 0.7134, 0.4756], ["Sn", 0.8691, 0.1915, 0.7914], ["Sn", 0.5134, 0.683, 0.6081], ["O", 0.3396, 0.5147, 0.705], ["Sn", 0.8654, 0.4612, 0.8164], ["O", 0.8953, 0.1635, 0.5595], ["O", 0.4858, 0.2072, 0.6994], ["O", 0.3696, 0.5005, 0.3389], ["O", 0.8506, 0.251, 0.3431], ["O", 0.9088, 0.6449, 0.7828], ["Sn", 0.2342, 0.251, 0.7981], ["Sn", 0.6511, 0.947, 0.6939], ["O", 0.512, 0.5687, 0.5451], ["Sn", 0.0173, 0.2712, 0.3873], ["Sn", 0.7218, 0.0364, 0.3463], ["Sn", 0.3568, 0.8689, 0.338], ["Sn", 0.4536, 0.4875, 0.2624], ["O", 0.681, 0.3345, 0.2809], ["Sn", 0.0736, 0.8025, 0.839], ["O", 0.0591, 0.1532, 0.632], ["O", 0.432, 0.2863, 0.6155], ["Sn", 0.8219, 0.8716, 0.4193], ["O", 0.2284, 0.9089, 0.8884], ["O", 0.3371, 0.5269, 0.2172], ["O", 0.8859, 0.0614, 0.3887], ["O", 0.0271, 0.1483, 0.784], ["O", 0.0738, 0.6125, 0.8474], ["Sn", 0.416, 0.3631, 0.6845], ["Sn", 0.0307, 0.7623, 0.721], ["O", 0.8523, 0.7642, 0.2408], ["O", 0.6421, 0.7968, 0.7442], ["O", 0.1994, 0.3156, 0.5352], ["O", 0.4642, 0.7762, 0.6624], ["O", 0.9122, 0.6201, 0.6684], ["O", 0.8934, 0.5017, 0.2234], ["H", 0.8127, 0.2248, 0.2032], ["H", 0.8267, 0.126, 0.2468], ["H", 0.054, 0.6441, 0.2122], ["H", 0.2779, 0.0088, 0.2726], ["H", 0.539, 0.7564, 0.8918], ["H", 0.7908, 0.2361, 0.8833], ["H", 0.5771, 0.328, 0.8914], ["H", 0.7011, 0.5332, 0.8532]]}, "structure_after_r2scan": {"lattice_angstrom": [[11.0, 0.0, 0.0], [-5.5, 9.526, 0.0], [0.0, 0.0, 26.177]], "sites_fractional": [["Mo", 0.242, 0.7048, 0.0572], ["S", 0.9082, 0.3687, 0.9981], ["S", 0.9112, 0.372, 0.1172], ["Mo", 0.4105, 0.0382, 0.0584], ["S", 0.0756, 0.7037, 0.9969], ["S", 0.0745, 0.7049, 0.1159], ["Mo", 0.2429, 0.205, 0.0573], ["S", 0.9085, 0.8708, 0.997], ["S", 0.9106, 0.8716, 0.1167], ["Mo", 0.4091, 0.5378, 0.0585], ["S", 0.0761, 0.2043, 0.9975], ["S", 0.0758, 0.2039, 0.117], ["Mo", 0.5754, 0.8702, 0.058], ["S", 0.2434, 0.5378, 0.9979], ["S", 0.2409, 0.5383, 0.1172], ["Mo", 0.5758, 0.3707, 0.0587], ["S", 0.2451, 0.0393, 0.9979], ["S", 0.2413, 0.0369, 0.1169], ["Mo", 0.7434, 0.7049, 0.0575], ["S", 0.4107, 0.3732, 0.9988], ["S", 0.4071, 0.3695, 0.1174], ["Mo", 0.9095, 0.0372, 0.0572], ["S", 0.5753, 0.7038, 0.9984], ["S", 0.5771, 0.7041, 0.1177], ["Mo", 0.7432, 0.2033, 0.0591], ["S", 0.4098, 0.8723, 0.9984], ["S", 0.4084, 0.8697, 0.1176], ["Mo", 0.9098, 0.5376, 0.057], ["S", 0.5796, 0.2047, 0.0002], ["S", 0.5762, 0.2043, 0.1188], ["Mo", 0.0756, 0.871, 0.0564], ["S", 0.7412, 0.5364, 0.998], ["S", 0.746, 0.5393, 0.1168], ["Mo", 0.0762, 0.3705, 0.0574], ["S", 0.7414, 0.0372, 0.9982], ["S", 0.7432, 0.0354, 0.1179], ["Sn", 0.57, 0.4343, 0.5721], ["O", 0.134, 0.483, 0.393], ["O", 0.6461, 0.5941, 0.2956], ["O", 0.5703, 0.0613, 0.3472], ["O", 0.1026, 0.7678, 0.5342], ["O", 0.9339, 0.2765, 0.4515], ["O", 0.9654, 0.379, 0.7768], ["Sn", 0.3049, 0.2717, 0.3586], ["Sn", 0.8775, 0.4796, 0.6093], ["O", 0.1933, 0.1976, 0.7184], ["Sn", 0.4924, 0.1387, 0.6289], ["Sn", 0.4986, 0.8797, 0.8236], ["Sn", 0.562, 0.7385, 0.4949], ["O", 0.7786, 0.9055, 0.6567], ["O", 0.2158, 0.5844, 0.4866], ["O", 0.3599, 0.1804, 0.8022], ["O", 0.6074, 0.0536, 0.6416], ["O", 0.9455, 0.6011, 0.4497], ["O", 0.4342, 0.205, 0.3778], ["Sn", 0.5243, 0.2091, 0.3121], ["Sn", 0.223, 0.6752, 0.5513], ["O", 0.1599, 0.709, 0.6212], ["O", 0.9539, 0.576, 0.3363], ["O", 0.7867, 0.989, 0.2752], ["Sn", 0.3104, 0.0814, 0.8738], ["O", 0.8868, 0.8137, 0.8558], ["O", 0.4626, 0.0363, 0.8388], ["O", 0.4893, 0.4282, 0.7456], ["Sn", 0.9071, 0.7242, 0.506], ["O", 0.1284, 0.6289, 0.7276], ["O", 0.8279, 0.2281, 0.2353], ["O", 0.2533, 0.4291, 0.8055], ["Sn", 0.0211, 0.4735, 0.4645], ["O", 0.3548, 0.6927, 0.7924], ["O", 0.8083, 0.0895, 0.7194], ["O", 0.6591, 0.8275, 0.3559], ["O", 0.0722, 0.9087, 0.6692], ["O", 0.1892, 0.8802, 0.3632], ["Sn", 0.4515, 0.5776, 0.7683], ["Sn", 0.912, 0.4105, 0.2919], ["O", 0.8985, 0.8595, 0.7421], ["O", 0.715, 0.9674, 0.8215], ["O", 0.9919, 0.4621, 0.5477], ["Sn", 0.0038, 0.7292, 0.3844], ["O", 0.1166, 0.206, 0.3342], ["O", 0.9651, 0.8884, 0.5617], ["Sn", 0.8487, 0.9763, 0.587], ["Sn", 0.0411, 0.3048, 0.5839], ["Sn", 0.1519, 0.5436, 0.7942], ["O", 0.7912, 0.565, 0.5571], ["O", 0.3315, 0.9931, 0.5901], ["O", 0.3879, 0.7933, 0.4108], ["O", 0.8428, 0.2677, 0.8593], ["Sn", 0.9738, 0.0445, 0.7019], ["O", 0.6828, 0.9099, 0.4582], ["O", 0.229, 0.292, 0.4274], ["O", 0.2609, 0.5375, 0.5995], ["Sn", 0.3381, 0.3915, 0.4907], ["O", 0.4332, 0.7726, 0.546], ["O", 0.6985, 0.2539, 0.7758], ["O", 0.8769, 0.7942, 0.3554], ["O", 0.6958, 0.4361, 0.8647], ["O", 0.9857, 0.8557, 0.4441], ["O", 0.5101, 0.964, 0.7501], ["O", 0.102, 0.44, 0.2778], ["O", 0.1398, 0.8553, 0.7738], ["O", 0.197, 0.7518, 0.2239], ["O", 0.4537, 0.2281, 0.916], ["Sn", 0.2109, 0.5871, 0.6682], ["O", 0.3896, 0.0107, 0.2828], ["O", 0.0046, 0.4083, 0.6433], ["O", 0.5368, 0.5307, 0.6356], ["O", 0.6725, 0.8005, 0.5649], ["O", 0.437, 0.5741, 0.4447], ["O", 0.3907, 0.2773, 0.2852], ["O", 0.4786, 0.7994, 0.8921], ["O", 0.1682, 0.1433, 0.8667], ["O", 0.5722, 0.4575, 0.2067], ["Sn", 0.7724, 0.8057, 0.2938], ["O", 0.6668, 0.3296, 0.6053], ["O", 0.3573, 0.7241, 0.3133], ["Sn", 0.1295, 0.8831, 0.6003], ["Sn", 0.4919, 0.1345, 0.7674], ["Sn", 0.2451, 0.6175, 0.2518], ["O", 0.5874, 0.6404, 0.8275], ["Sn", 0.7605, 0.8081, 0.801], ["Sn", 0.7603, 0.5528, 0.2373], ["Sn", 0.3435, 0.608, 0.3833], ["O", 0.4747, 0.3299, 0.5086], ["O", 0.7256, 0.6941, 0.472], ["Sn", 0.8359, 0.1668, 0.7902], ["Sn", 0.4888, 0.6704, 0.6045], ["O", 0.3071, 0.492, 0.7034], ["Sn", 0.8312, 0.4347, 0.8158], ["O", 0.8631, 0.1456, 0.5568], ["O", 0.4525, 0.1843, 0.6992], ["O", 0.3796, 0.4798, 0.338], ["O", 0.8709, 0.2536, 0.3423], ["O", 0.873, 0.6158, 0.7802], ["Sn", 0.1982, 0.2238, 0.7976], ["Sn", 0.6189, 0.9265, 0.6929], ["O", 0.4795, 0.5539, 0.5403], ["Sn", 0.0334, 0.2635, 0.3899], ["Sn", 0.7407, 0.0412, 0.3425], ["Sn", 0.3685, 0.8916, 0.3511], ["Sn", 0.4579, 0.4764, 0.2625], ["O", 0.7019, 0.3612, 0.2883], ["Sn", 0.0373, 0.7753, 0.8382], ["O", 0.0253, 0.136, 0.6306], ["O", 0.4008, 0.2678, 0.6149], ["Sn", 0.8052, 0.8571, 0.4181], ["O", 0.1889, 0.8805, 0.8879], ["O", 0.3845, 0.5765, 0.2236], ["O", 0.888, 0.0541, 0.3914], ["O", 0.9923, 0.1218, 0.7827], ["O", 0.0398, 0.5865, 0.8457], ["Sn", 0.3819, 0.3429, 0.6832], ["Sn", 0.9959, 0.739, 0.72], ["O", 0.8596, 0.7628, 0.2358], ["O", 0.6078, 0.7742, 0.7433], ["O", 0.1718, 0.302, 0.5343], ["O", 0.4378, 0.7564, 0.6613], ["O", 0.8874, 0.6073, 0.6634], ["O", 0.9167, 0.519, 0.2278], ["H", 0.8538, 0.2611, 0.2003], ["H", 0.8346, 0.1426, 0.2407], ["H", 0.0948, 0.6976, 0.2194], ["H", 0.3043, 0.9889, 0.2644], ["H", 0.5047, 0.7275, 0.8895], ["H", 0.7737, 0.2145, 0.8853], ["H", 0.5383, 0.2907, 0.8966], ["H", 0.6699, 0.5064, 0.8557]]}, "definitions": "The barrier for holes is the channel's valence edge less the insulator's, and that for electrons is the insulator's conduction edge less the channel's. By our own rule, the glass's valence edge passes over one filled level for every 20 anions, which in oxides usually puts it 0.2 to 0.7 eV under the highest, and with nitrogen can put it further. Its conduction edge passes over up to as many empty levels that are spread over fewer than ten atoms.", "run_times": ["r²SCAN and HSE06 on the channel in our DFT code, 2 runs (3 to 12 atoms): 8 to 30 s each on 16 vCPUs (AMD EPYC, Intel Xeon).", "melt, quench and vibrations of the glass with PET-MAD, 6 runs (111 atoms): 838 to 2,584 s each on 4 vCPUs (AMD EPYC, Intel Xeon).", "r²SCAN relaxation of the glass in our DFT code, 6 runs (111 atoms): 96 to 337 s each on 16 vCPUs (AMD EPYC).", "levels of the glass in our DFT code, once with HSE06 and twice with dielectric-dependent PBE0, 6 runs (111 atoms): 281 to 1,157 s each on 16 vCPUs (AMD EPYC, Intel Xeon).", "melt and quench of the film with PET-MAD, 16 runs (132 atoms): 1,699 to 2,839 s each on 4 vCPUs (AMD EPYC).", "relaxation of the sheet on the film with PET-MAD and D3, 16 runs (168 atoms): 515 to 699 s each on 4 vCPUs (AMD EPYC).", "r²SCAN+rVV10 relaxation of the stack in our DFT code, 16 runs (168 atoms): 71 to 121 s each on 16 vCPUs (AMD EPYC, Intel Xeon)."]}